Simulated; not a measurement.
{"series": "Substitutes for Sb, and its vacancy, at the 90° Shockley partial (Sb core; double period) in AlSb", "what_changes": "the defect", "about": "These values are gathered from the members' own records, and the series may have further members that aren't given here. A pair of members is compared in the methods that have both. The methods disagree on it if two put it in opposite orders, each by more than any stated margin, and it's otherwise too close to tell if one is within that margin. Signs are counted likewise. A percentage is null where the mean size is within the margin. Agreement between methods doesn't show that they're right.", "quantities": [{"quantity": "the binding energy at the best place found, with the Fermi level at mid-gap unless a note says otherwise, in eV (positive for attraction)", "methods_and_checks": ["Plane-wave PAW DFT, on periodic arrays of dislocations 1 to 4 nm apart. r²SCAN relaxed the structures, and the other methods are single points. This kind of calculation missed its small check against measurements. In Si, r²SCAN binds neutral O 44% and neutral B 90% more strongly than measured, and neutral Au 53% more weakly, though measurements average over sites. A weaker check of sites, mostly against images of nitride alloys, passed with 9 of 10: in eight cases in GaN, AlN and diamond (four from one experiment) r²SCAN puts the solute on the observed side of the core, as its size alone would, and in GaN it picks the dislocation that gathers more Al, but not the one that gathers more Mg. Binding energies in other hosts, and the charge levels, are unchecked."], "members": [{"member": "vacancy", "note": "Its charge is −1 at the core and −1 in the perfect crystal. Its Fermi level is 40% of the way up the gap. Its record lists doubts.", "r²SCAN": 2.31, "HSE06": 2.31, "dielectric-dependent r²SCAN hybrid": 2.4}, {"member": "C", "note": "Its charge is −1 at the core and −1 in the perfect crystal. Its Fermi level is 40% of the way up the gap. Its record lists doubts.", "r²SCAN": 1.12, "HSE06": 1.15, "dielectric-dependent r²SCAN hybrid": 1.16}, {"member": "N", "note": "Its charge is −2 at the core and 0 in the perfect crystal. Its Fermi level is 40% of the way up the gap. Its record lists doubts.", "r²SCAN": 1.73, "HSE06": 1.57, "dielectric-dependent r²SCAN hybrid": 1.72}, {"member": "O", "note": "Its charge is −1 at the core and +1 in the perfect crystal. Its Fermi level is 40% of the way up the gap. Its record lists doubts.", "r²SCAN": 2.55, "HSE06": 2.36, "dielectric-dependent r²SCAN hybrid": 2.48}, {"member": "Al", "note": "Its charge is −2 at the core and −1 in the perfect crystal. Its Fermi level is 40% of the way up the gap. Its record lists doubts.", "r²SCAN": 1.8, "HSE06": 1.8, "dielectric-dependent r²SCAN hybrid": 1.83}, {"member": "Si", "note": "Its charge is −1 at the core and −1 in the perfect crystal. Its Fermi level is 40% of the way up the gap. Its record lists doubts."}, {"member": "P", "note": "Its Fermi level is 40% of the way up the gap.", "r²SCAN": 0.42, "HSE06": 0.42, "dielectric-dependent r²SCAN hybrid": 0.43}, {"member": "S", "note": "Its charge is −1 at the core and +1 in the perfect crystal. Its Fermi level is 40% of the way up the gap. Its record lists doubts.", "r²SCAN": 1.48, "HSE06": 1.29, "dielectric-dependent r²SCAN hybrid": 1.4}, {"member": "Ga", "note": "Its charge is −2 at the core and −1 in the perfect crystal. Its Fermi level is 40% of the way up the gap. Its record lists doubts.", "r²SCAN": 1.63, "HSE06": 1.65, "dielectric-dependent r²SCAN hybrid": 1.65}, {"member": "Ge", "note": "Its charge is −1 at the core and −1 in the perfect crystal. Its Fermi level is 40% of the way up the gap. Its record lists doubts.", "r²SCAN": 0.6}, {"member": "As", "note": "Its Fermi level is 40% of the way up the gap.", "r²SCAN": 0.29, "HSE06": 0.29, "dielectric-dependent r²SCAN hybrid": 0.3}, {"member": "Se", "note": "Its charge is −1 at the core and +1 in the perfect crystal. Its Fermi level is 40% of the way up the gap. Its record lists doubts.", "r²SCAN": 1.15, "HSE06": 0.95, "dielectric-dependent r²SCAN hybrid": 1.07}, {"member": "In", "note": "Its charge is −2 at the core and −1 in the perfect crystal. Its Fermi level is 40% of the way up the gap. Its record lists doubts.", "r²SCAN": 1.75, "HSE06": 1.72, "dielectric-dependent r²SCAN hybrid": 1.74}, {"member": "Te", "note": "Its charge is −1 at the core and +1 in the perfect crystal. Its Fermi level is 40% of the way up the gap. Its record lists doubts."}]}]}